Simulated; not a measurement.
{"formula": "Pd2HfIn", "space_group": "Fm-3m", "property": "relaxed structure and ground state", "method": {"name": "r²SCAN0", "program": "dft", "in_general": "The crystal is relaxed with density functional theory in a plane-wave PAW code, using r²SCAN0, a hybrid of r²SCAN with a quarter of exact exchange, with spin. DFT starts from a learned potential's guess (PET-MAD or PET-OMat) where that lies near the starting structure, and from the starting structure too where the guess goes far. A few collinear magnetic orders are tried wherever a moment survives, and the relaxation keeps the starting symmetry unless such an order lowers it. All this is at 0 K, for perfectly ordered crystals, without zero-point energy, spin–orbit coupling, a Hubbard U or long-range dispersion forces. Here r²SCAN relaxes each crystal first and searches its magnetic orders. r²SCAN0 then relaxes it again on a coarser k-mesh, and its energy is corrected to the usual mesh by the change that r²SCAN shows between the two. In HSE06, where we tested it, that leaves an error of about 2 meV per atom in an insulator, and up to 20 in a metal. Where both functionals give a crystal no moments and a gap of over 0.15 eV, and r²SCAN shows that the coarser mesh displaces its structure, that is corrected in the same way."}, "notes": ["r²SCAN0 began from r²SCAN's result, and ran on a coarser k-mesh. Its energy is corrected to the usual mesh by the change that r²SCAN shows between the two, which in a metal leaves it uncertain by 5 to 20 meV per atom."], "values": {"volume_Å3_per_atom": 17.35, "density_g_per_cm3": 12.11, "formation_energy_eV_per_atom": -0.892, "band_gap_eV": 0.0, "magnetic_order": "none"}, "structure": {"cell": {"a": 6.523}, "sites": [["Pd", "8c", 0.25, 0.25, 0.25], ["Hf", "4a", 0, 0, 0], ["In", "4b", 0.5, 0.5, 0.5]], "relaxed_in": "r²SCAN0", "starting_structure": "a calculated one from the Materials Cloud three-dimensional crystals database, as copied in the data set Massive Atomic Diversity", "before_relaxation": {"space_group": "Fm-3m", "cell": {"a": 6.502}, "sites": [["Pd", "8c", 0.25, 0.25, 0.25], ["Hf", "4a", 0, 0, 0], ["In", "4b", 0.5, 0.5, 0.5]]}}, "notes_on_the_results": {"notes": ["Relaxed Pd₂HfIn: space group Fm-3m, 4 atoms in the primitive cell, 17.35 Å³ per atom, 12.11 g/cm³", "Neighbours: Pd has 4 Hf at 2.82 Å, 4 In at 2.82 Å and 6 Pd at 3.26 Å. Hf has 8 Pd at 2.82 Å and 6 In at 3.26 Å. In has 8 Pd at 2.82 Å and 6 Hf at 3.26 Å.", "Formation energy: −0.892 eV per atom, from fcc Pd (space group Fm-3m, ferromagnetic in the lowest state that our search found in r²SCAN0, unlike the real metal), hcp Hf (space group P6_3/mmc) and tetragonal In (space group I4/mmm).", "Magnetism: no moments. No lower state with moments came from a search in r²SCAN, or from a start with high spins in r²SCAN0.", "r²SCAN had relaxed the crystal to 17.53 Å³ per atom.", "Band gap (r²SCAN0): none, so it is a metal."]}, "run_times": {"this_calculation": ["r²SCAN single point, 10 runs: from 3 s (4 atoms, 7×7×7 k-mesh) to 13 s (8 atoms, 256 k-points, spin-polarised, light settings) on 4 vCPUs (AMD EPYC), summing to 79 s.", "r²SCAN relaxation, 2 runs (4 atoms): 9 s (8×8×8 k-mesh, 4 steps) and 17 s (15×15×15 k-mesh, 2 steps) on 4 vCPUs (AMD EPYC).", "r²SCAN0 single point, 3 runs (4 atoms, 7×7×7 k-mesh): from 35 s to 3.4 min (spin-polarised) on 16 vCPUs, summing to 6.8 min.", "r²SCAN0 relaxation (4 atoms, 7×7×7 k-mesh, 4 steps): 2.0 min on 16 vCPUs (Intel Xeon).", "Together these used 2.5 vCPU-hours."]}}